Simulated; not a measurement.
{"material": "amorphous Si₇₇Zr₁₅B₈ oxynitride with 55% N", "nominal_atomic_percent": {"B": 3.15, "N": 33.32, "O": 27.26, "Si": 30.35, "Zr": 5.91}, "how_its_cells_were_made": "The learned potential PET-MAD-S 1.6 cooled 6 melts of about 99 atoms (starting temperature 3600 to 4400 K) at 100 to 120 K/ps, with its pressure corrected to DFT's, to 45% of their starting temperature, and then to 300 K in a few ps. VASP, in r²SCAN+rVV10 without spin, then relaxed each glass's atoms and volume at 0 K. Springs kept the hot anions from pairing. So fast a quench leaves more disorder than a real glass has, and the composition may really crystallise or unmix.", "cell": "Number 1 of 6. One cell's values scatter about the glass's.", "atoms_in_the_cell": {"B": 3, "N": 33, "O": 27, "Si": 30, "Zr": 6}, "structure": {"method": "A learned potential's quench, last relaxed in r²SCAN+rVV10 by our DFT code.", "cubic_cell_side_angstrom": 10.562, "positions_angstrom": {"B": [[8.21, 3.34, 8.57], [4.2, 9.1, 0.61], [7.28, 8.91, 3.68]], "N": [[5.39, 8.1, 6.85], [4.31, 1.38, 0.83], [10.51, 5.09, 5.48], [4.98, 3.0, 6.17], [9.84, 9.97, 9.9], [8.53, 6.74, 6.33], [6.92, 7.68, 3.06], [2.94, 9.6, 1.05], [6.16, 2.25, 3.7], [2.8, 3.33, 10.06], [9.04, 7.08, 9.16], [7.43, 8.84, 5.04], [9.82, 7.34, 3.86], [2.89, 6.05, 10.12], [9.75, 2.51, 5.97], [8.54, 4.4, 7.64], [6.7, 6.34, 8.79], [3.04, 7.32, 7.4], [3.57, 9.64, 6.06], [8.19, 1.91, 8.23], [6.04, 0.44, 5.95], [5.35, 2.39, 9.09], [5.49, 5.08, 3.43], [5.43, 4.07, 0.67], [1.65, 1.65, 1.47], [1.47, 7.35, 1.91], [3.28, 5.43, 2.33], [1.43, 5.19, 7.81], [3.04, 5.08, 5.33], [0.34, 9.73, 2.29], [7.83, 4.5, 4.79], [4.04, 4.53, 7.98], [1.95, 0.39, 9.65]], "O": [[9.69, 7.93, 0.92], [4.52, 8.54, 10.01], [1.56, 0.59, 5.61], [9.46, 1.21, 1.7], [0.95, 7.92, 9.01], [5.56, 5.7, 6.11], [7.39, 10.09, 2.85], [4.59, 10.5, 8.28], [1.71, 3.09, 5.77], [0.59, 7.49, 6.41], [5.22, 9.28, 1.61], [7.05, 9.8, 7.76], [7.71, 5.77, 0.72], [2.51, 9.45, 3.66], [3.95, 1.07, 4.3], [4.0, 7.31, 4.5], [7.57, 3.64, 2.1], [8.99, 0.06, 6.27], [7.21, 8.28, 0.35], [7.85, 3.56, 9.91], [0.22, 0.9, 7.87], [3.05, 1.98, 7.61], [0.4, 1.76, 3.72], [0.14, 2.36, 10.05], [7.13, 0.63, 0.47], [5.28, 6.69, 1.11], [1.04, 4.58, 1.0]], "Si": [[2.66, 4.77, 9.02], [0.36, 0.93, 2.35], [4.41, 4.64, 6.29], [10.01, 6.77, 5.43], [3.89, 7.9, 6.06], [2.76, 0.66, 0.57], [10.11, 8.25, 9.76], [0.66, 2.01, 5.26], [0.3, 0.78, 9.53], [2.13, 5.9, 1.11], [4.88, 5.25, 1.8], [4.42, 2.82, 7.78], [9.34, 1.38, 7.13], [7.5, 10.05, 6.15], [1.35, 3.05, 0.43], [1.93, 8.98, 2.21], [6.84, 3.85, 3.6], [7.64, 6.88, 10.1], [5.21, 9.8, 6.94], [7.2, 4.23, 0.64], [5.32, 1.73, 5.07], [10.44, 7.76, 2.43], [1.43, 6.96, 7.72], [4.45, 2.85, 10.49], [9.08, 4.15, 5.91], [1.49, 4.66, 6.09], [6.19, 7.91, 1.62], [8.21, 6.13, 7.87], [3.83, 5.73, 3.95], [2.89, 10.5, 4.79]], "Zr": [[6.61, 0.79, 9.07], [5.93, 0.87, 2.11], [4.69, 6.97, 8.74], [2.49, 0.19, 7.72], [6.93, 6.69, 5.0], [8.82, 10.01, 1.19]]}}, "density": {"method": "The volume that VASP's r²SCAN+rVV10 gave after the learned potential's quench.", "known_error": "It was 4% from the measured density (root mean square) in 45 oxide glasses and dense films.", "g_per_cm3": 3.26}, "thermal_conductivity": {"method": "Calculated by the harmonic theory of Allen and Feldman, in r²SCAN+rVV10 without spin, by our plane-wave PAW DFT code. That relaxed the cell's atoms again at its volume, to 0.003 eV/Å, and found its force constants by perturbation theory, at 500 eV and Γ. They were interpolated to 4×4×4 wavevectors, with the long-ranged forces of the Born charges. A mode's diffusivity sums its couplings to the others by the heat flux, and we gave that sum's delta function a Gaussian's standard deviation of 1.7 meV, which is four spacings of the lower half of the modes. The modes have Bose–Einstein statistics, and the structure is frozen at every temperature. Anharmonicity, the long free paths of sound waves, any electrons' heat and a film's interfaces are left out.", "known_error": "It usually reads low, and it failed its check on films. For about 55 bulk oxide glasses at room temperature, it gave a median 0.8 of the measured value, and 0.65 to 1.1 for eight in ten. About a quarter of those were measured as diffusivities, which we multiplied by our own heat capacities. For 19 oxide and nitride films the median was 0.8 too, but that range was 0.5 to 1.6, and it predicted the changes between one laboratory's films no better than assuming none. In–Zn and In–Ga–Zn oxides read 0.45 to 0.75, and no oxide of Hf or Zr could be checked. Other temperatures are nearly unchecked, and the cold values can be much lower still, as Si₃N₄'s was at 100 K.", "at_300_k_w_per_m_k": 1.05, "along_x_y_and_z_at_300_k_w_per_m_k": [0.934, 1.05, 1.18], "by_temperature_w_per_m_k": {"100 K": 0.432, "150 K": 0.66, "200 K": 0.831, "250 K": 0.958, "300 K": 1.05, "400 K": 1.18, "500 K": 1.26, "600 K": 1.32}}, "dielectric_response": {"method": "Perturbation theory in r²SCAN+rVV10 by our DFT code, on a shifted 2×2×2 mesh, with the ions' part from the harmonic modes at Γ. One soft mode can dominate that part in a cell.", "known_error": "These weren't themselves checked against measurements. In 356 oxide cells both constants were a median 2% above those of a method in VASP, whose static constant erred by about 25% against measured oxides. That one was 1.6 to 1.8 times too high for five of nine films with much La or Zr, and only 0.4 to 0.6 of the four highest measured constants, those of Nb₂O₅, SrTa₂O₆, LaLuO₃ and a bismuth borate.", "electronic_dielectric_constant": 3.76, "static_dielectric_constant": 10.3, "mean_born_charges_e": {"B": 2.29, "N": -2.42, "O": -2.04, "Si": 3.33, "Zr": 4.71}}, "run_times": ["r²SCAN+rVV10 relaxation, perturbation theory with a field and Allen–Feldman sums in our DFT code (99 atoms): 396 s on 16 vCPUs (AMD EPYC)."]}